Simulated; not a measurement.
{"series": "Ions by the loss of Me from ZrCpMeₙ, in the gas", "what_changes": "the number of Me ligands, n", "about": "These values are gathered from the members' own records, and the series may have further members that aren't given here. A pair of members is compared in the methods that have both. The methods disagree on it if two put it in opposite orders, each by more than any stated margin, and it's otherwise too close to tell if one is within that margin. Signs are counted likewise. A percentage is null where the mean size is within the margin. Agreement between methods doesn't show that they're right.", "quantities": [{"quantity": "the threshold at 0 K of dissociative attachment, with the electron on what is lost, in eV", "methods_and_checks": ["A threshold is the least energy that an electron has to bring for the parts at rest, with no barrier or resonance calculated, and a negative one means that the step gives out energy. Single points in PySCF, in a triple-zeta basis with diffuse functions (quadruple zeta for CCSD(T)), on ωB97X-D3(BJ) structures, with a shared spin–orbit shift and, unless the value is vertical, zero-point energy. A member may never have been made. Each ion has the lowest form that any start reached. Other isomers weren't searched for, and may lie lower. Thresholds of attachment aren't checked against measurements."], "members": [{"member": "e⁻ + ZrCpMe → ZrCp + CH3⁻", "note": "The doublet of ZrCp lies too close to its quartet to be sure of its spin.", "ωB97M-V": 3.05, "PBE0-D3(BJ)": 2.99, "r²SCAN-D4": 2.96, "B2GP-PLYP-D3(BJ)": 3.2, "CCSD(T)": 3.1}, {"member": "e⁻ + ZrCpMe2 → ZrCpMe + CH3⁻", "ωB97M-V": 3.0, "PBE0-D3(BJ)": 2.97, "r²SCAN-D4": 2.9, "B2GP-PLYP-D3(BJ)": 3.01, "CCSD(T)": 2.93}, {"member": "e⁻ + ZrCpMe3 → ZrCpMe2 + CH3⁻", "ωB97M-V": 3.04, "PBE0-D3(BJ)": 3.06, "r²SCAN-D4": 3.01, "B2GP-PLYP-D3(BJ)": 3.12}], "agreement": {"margin": 0.05, "all methods": {"on_each_member's_sign": {"agree": 3, "disagree": 0}, "on_each_pair's_order": {"agree": 0, "disagree": 1, "too_close_to_tell": 2}}, "PBE0-D3(BJ) against ωB97M-V": {"on_each_member's_sign": {"agree": 3, "disagree": 0}, "on_each_pair's_order": {"agree": 0, "disagree": 0, "too_close_to_tell": 3}, "mean_difference": -0.0233, "mean_absolute_difference_as_percent_of_the_mean_size": 1.2, "mean_absolute_difference_in_changes_between_members_as_percent_of_their_mean_size": null}, "r²SCAN-D4 against ωB97M-V": {"on_each_member's_sign": {"agree": 3, "disagree": 0}, "on_each_pair's_order": {"agree": 0, "disagree": 0, "too_close_to_tell": 3}, "mean_difference": -0.0733, "mean_absolute_difference_as_percent_of_the_mean_size": 2.4, "mean_absolute_difference_in_changes_between_members_as_percent_of_their_mean_size": null}, "B2GP-PLYP-D3(BJ) against ωB97M-V": {"on_each_member's_sign": {"agree": 3, "disagree": 0}, "on_each_pair's_order": {"agree": 0, "disagree": 0, "too_close_to_tell": 3}, "mean_difference": 0.08, "mean_absolute_difference_as_percent_of_the_mean_size": 2.6, "mean_absolute_difference_in_changes_between_members_as_percent_of_their_mean_size": null}, "CCSD(T) against ωB97M-V": {"on_each_member's_sign": {"agree": 2, "disagree": 0}, "on_each_pair's_order": {"agree": 0, "disagree": 0, "too_close_to_tell": 1}, "mean_difference": -0.01, "mean_absolute_difference_as_percent_of_the_mean_size": 2.0, "mean_absolute_difference_in_changes_between_members_as_percent_of_their_mean_size": null}}}, {"quantity": "the threshold at 0 K of dissociative ionisation, in eV", "methods_and_checks": ["A threshold is the least energy that an electron has to bring for the parts at rest, with no barrier or resonance calculated, and a negative one means that the step gives out energy. Single points in PySCF, in a triple-zeta basis with diffuse functions (quadruple zeta for CCSD(T)), on ωB97X-D3(BJ) structures, with a shared spin–orbit shift and, unless the value is vertical, zero-point energy. A member may never have been made. Each ion has the lowest form that any start reached. Other isomers weren't searched for, and may lie lower. The check that follows covers only the members that are marked as within it. On 16 measured thresholds of dissociative ionisation (of halomethanes, three hydrides and three carbonyls), ωB97M-V is off by a mean of 0.25 eV (2.1%), which passes the limit of 3% that was set beforehand, as do its trends."], "members": [{"member": "e⁻ + ZrCpMe → ZrCp⁺ + CH3 + 2 e⁻", "ωB97M-V": 8.45, "PBE0-D3(BJ)": 8.4, "r²SCAN-D4": 8.33, "B2GP-PLYP-D3(BJ)": 8.48, "CCSD(T)": 8.59}, {"member": "e⁻ + ZrCpMe2 → ZrCpMe⁺ + CH3 + 2 e⁻", "ωB97M-V": 8.77, "PBE0-D3(BJ)": 8.63, "r²SCAN-D4": 8.54, "B2GP-PLYP-D3(BJ)": 8.72, "CCSD(T)": 8.81}, {"member": "e⁻ + ZrCpMe3 → ZrCpMe2⁺ + CH3 + 2 e⁻", "ωB97M-V": 9.02, "PBE0-D3(BJ)": 8.84, "r²SCAN-D4": 8.76, "B2GP-PLYP-D3(BJ)": 8.95}], "agreement": {"margin": 0.05, "all methods": {"on_each_member's_sign": {"agree": 3, "disagree": 0}, "on_each_pair's_order": {"agree": 3, "disagree": 0}}, "PBE0-D3(BJ) against ωB97M-V": {"on_each_member's_sign": {"agree": 3, "disagree": 0}, "on_each_pair's_order": {"agree": 3, "disagree": 0}, "mean_difference": -0.123, "mean_absolute_difference_as_percent_of_the_mean_size": 1.4, "mean_absolute_difference_in_changes_between_members_as_percent_of_their_mean_size": 22.8}, "r²SCAN-D4 against ωB97M-V": {"on_each_member's_sign": {"agree": 3, "disagree": 0}, "on_each_pair's_order": {"agree": 3, "disagree": 0}, "mean_difference": -0.203, "mean_absolute_difference_as_percent_of_the_mean_size": 2.3, "mean_absolute_difference_in_changes_between_members_as_percent_of_their_mean_size": 24.6}, "B2GP-PLYP-D3(BJ) against ωB97M-V": {"on_each_member's_sign": {"agree": 3, "disagree": 0}, "on_each_pair's_order": {"agree": 3, "disagree": 0}, "mean_difference": -0.03, "mean_absolute_difference_as_percent_of_the_mean_size": 0.6, "mean_absolute_difference_in_changes_between_members_as_percent_of_their_mean_size": 17.5}, "CCSD(T) against ωB97M-V": {"on_each_member's_sign": {"agree": 2, "disagree": 0}, "on_each_pair's_order": {"agree": 1, "disagree": 0}, "mean_difference": 0.09, "mean_absolute_difference_as_percent_of_the_mean_size": 1.0, "mean_absolute_difference_in_changes_between_members_as_percent_of_their_mean_size": 31.2}}}, {"quantity": "the threshold at 0 K of dissociative attachment, with the electron on what remains, in eV", "methods_and_checks": ["A threshold is the least energy that an electron has to bring for the parts at rest, with no barrier or resonance calculated, and a negative one means that the step gives out energy. Single points in PySCF, in a triple-zeta basis with diffuse functions (quadruple zeta for CCSD(T)), on ωB97X-D3(BJ) structures, with a shared spin–orbit shift and, unless the value is vertical, zero-point energy. A member may never have been made. Each ion has the lowest form that any start reached. Other isomers weren't searched for, and may lie lower. Thresholds of attachment aren't checked against measurements."], "members": [{"member": "e⁻ + ZrCpMe → ZrCp⁻ + CH3", "note": "In ωB97M-V, ZrCp⁻ is a mixture of spins (⟨S²⟩ is 2.20, against 2.00 for a pure triplet), and no energy is corrected for that.", "ωB97M-V": 2.46, "PBE0-D3(BJ)": 2.31, "r²SCAN-D4": 2.18, "B2GP-PLYP-D3(BJ)": 2.48, "CCSD(T)": 2.27}, {"member": "e⁻ + ZrCpMe2 → ZrCpMe⁻ + CH3", "note": "The methods disagree on the spin of ZrCpMe⁻: the doublet is lower in ωB97M-V, by up to 0.14 eV. The relaxed ZrCpMe⁻ is taken as the quartet in every method.", "ωB97M-V": 2.68, "PBE0-D3(BJ)": 2.35, "r²SCAN-D4": 2.18, "B2GP-PLYP-D3(BJ)": 2.56, "CCSD(T)": 2.48}, {"member": "e⁻ + ZrCpMe3 → ZrCpMe2⁻ + CH3", "note": "The methods disagree on the spin of ZrCpMe2⁻: the triplet is lower in PBE0-D3(BJ) and r²SCAN-D4, by up to 0.16 eV. The relaxed ZrCpMe2⁻ is taken as the singlet in every method.", "ωB97M-V": 2.79, "PBE0-D3(BJ)": 2.76, "r²SCAN-D4": 2.64, "B2GP-PLYP-D3(BJ)": 2.68}], "agreement": {"margin": 0.05, "all methods": {"on_each_member's_sign": {"agree": 3, "disagree": 0}, "on_each_pair's_order": {"agree": 2, "disagree": 0, "too_close_to_tell": 1}}, "PBE0-D3(BJ) against ωB97M-V": {"on_each_member's_sign": {"agree": 3, "disagree": 0}, "on_each_pair's_order": {"agree": 2, "disagree": 0, "too_close_to_tell": 1}, "mean_difference": -0.17, "mean_absolute_difference_as_percent_of_the_mean_size": 6.4, "mean_absolute_difference_in_changes_between_members_as_percent_of_their_mean_size": 90.9}, "r²SCAN-D4 against ωB97M-V": {"on_each_member's_sign": {"agree": 3, "disagree": 0}, "on_each_pair's_order": {"agree": 2, "disagree": 0, "too_close_to_tell": 1}, "mean_difference": -0.31, "mean_absolute_difference_as_percent_of_the_mean_size": 11.7, "mean_absolute_difference_in_changes_between_members_as_percent_of_their_mean_size": 106.1}, "B2GP-PLYP-D3(BJ) against ωB97M-V": {"on_each_member's_sign": {"agree": 3, "disagree": 0}, "on_each_pair's_order": {"agree": 3, "disagree": 0}, "mean_difference": -0.07, "mean_absolute_difference_as_percent_of_the_mean_size": 3.2, "mean_absolute_difference_in_changes_between_members_as_percent_of_their_mean_size": 42.4}, "CCSD(T) against ωB97M-V": {"on_each_member's_sign": {"agree": 2, "disagree": 0}, "on_each_pair's_order": {"agree": 1, "disagree": 0}, "mean_difference": -0.195, "mean_absolute_difference_as_percent_of_the_mean_size": 7.6, "mean_absolute_difference_in_changes_between_members_as_percent_of_their_mean_size": 4.5}}}]}